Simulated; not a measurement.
{"formula": "Sc3VO6", "space_group": "R-3", "property": "band gap and magnetic moments under pressure", "method": {"name": "r²SCAN+U (U = 1 eV on V), from cells of slightly less and more volume with the shape and atoms relaxed, at 0 K", "program": "dft", "known_error": "In our tests of r²SCAN on nine mostly stiff crystals without moments, the gap's dE/d ln V was on average 1.0 eV from the measured one and its dE/dP 7 meV per GPa, though a soft crystal's error per GPa can be many times that, and those tests say nothing of a magnet's slopes."}, "notes": ["The remaining notes are on the crystal's structure and ground state.", "In our tests on oxides, the gap in r²SCAN with a U missed measured ones by 0.5 eV on average, and was about as often too wide as too narrow.", "r²SCAN+U can choose the wrong magnetic order, or give one to a crystal that really has none."], "caution": "Some of these results are doubtful; see the notes after them.", "structure": {"cell": {"a": 8.817, "c": 10.244}, "sites": [["Sc", "18f", 0.0427, 0.2678, 0.2046], ["V", "3a", 0, 0, 0], ["V", "3b", 0, 0, 0.5], ["O", "18f", 0.0243, 0.2101, 0.4002], ["O", "18f", 0.027, 0.1873, 0.8768]], "relaxed_in": "r²SCAN+U (U = 1 eV on V)", "starting_structure": "a calculated one from the Alexandria database"}, "values": {"gap_slope_with_pressure_meV_per_GPa": -4.3, "gap_slope_with_log_volume_eV": 0.81, "least_direct_gap_slope_with_log_volume_eV": 0.65, "log_moment_slope_with_log_volume": 0.1, "hydrostatic_bulk_modulus_GPa": 188}, "ground_state": {"method": "r²SCAN+U", "program": "dft", "energy_above_hull_meV_per_atom": 3, "band_gap_eV": 1.39, "magnetic_order": "ferromagnetic", "kind_of_order_is_decided_in_this_method": false}, "notes_on_the_results": {"notes": ["With 2% less and more volume (steps of 0.02 in ln V), and the shape and atoms relaxed, in the same magnetic order, the pressure changes by +3.92 and −3.61 GPa, which is a bulk modulus of 188 GPa. Each 1% of volume changes a by 0.30% and c by 0.40%.", "The r²SCAN+U gap changes by −18 meV when squeezed and by +15 meV when stretched, so dE/d ln V is 0.81 eV and dE/dP is −4.3 meV per GPa.", "The least direct gap changes by −14 meV when squeezed and by +12 meV when stretched, so its dE/d ln V is 0.65 eV and its dE/dP is −3.4 meV per GPa.", "The integral of the spin density's size, which is 0.21 μB per atom, changes by −0.19% when squeezed and by +0.20% when stretched, so d ln m/d ln V is 0.10. The net moment doesn't change.", "Its elastic constants didn't settle whether the structure is mechanically stable, and these results are for it with its symmetry kept.", "A slope of under 1 eV in the volume is within the method's error, so even its sign is unsure.", "The remaining notes are on the crystal's structure and ground state.", "The magnetic order is undecided, since the lowest states are too close to rank with confidence.", "The gap depends on the order: in r²SCAN+U and on the same k-points, another state, with opposed spins and no net moment, has a gap that is 0.17 eV wider."]}, "run_times": {"this_property": ["r²SCAN+U relaxation in a fixed cell, 5 runs (20 atoms, 196 k-points, spin-polarised): from 33 s (3 steps) to 58 s (5 steps) on 16 vCPUs, summing to 3.9 min.", "r²SCAN+U single point with band energies, 3 runs (20 atoms, 196 k-points, bands at 40 k-points, spin-polarised): 13 to 21 s each on 16 vCPUs (AMD EPYC), summing to 49 s.", "Together these used 75 vCPU-minutes."]}}